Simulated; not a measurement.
{"formula": "GdBe2B4O8(BO3)", "space_group": "Pna2_1", "property": "magnetic ground state among collinear orders", "method": {"name": "r²SCAN", "program": "dft", "known_error": "On compounds whose moments are Gd's in our tests, it told rightly whether a magnet has a net moment or is an antiferromagnet in 74 of 88, and gave a net moment to 14 of the 68 antiferromagnets."}, "notes": ["The moments are spins alone, and a site's is that within a sphere whose radius is about 0.4 of its atom's shortest bond.", "The gap in r²SCAN is typically 20 to 30% too narrow, by our tests."], "caution": "Some of these results are doubtful; see the notes after them.", "structure": {"cell": {"a": 25.759, "b": 4.342, "c": 6.7}, "sites": [["Gd", "4a", 0.0805, 0.139, 0.0011], ["Be", "4a", 0.2075, 0.3353, 0.139], ["Be", "4a", 0.2097, 0.8321, 0.9158], ["B", "4a", 0.0035, 0.4578, 0.412], ["B", "4a", 0.0577, 0.9686, 0.431], ["B", "4a", 0.1302, 0.8509, 0.6595], ["B", "4a", 0.1315, 0.6247, 0.3301], ["B", "4a", 0.2485, 0.8207, 0.2796], ["O", "4a", 0.0109, 0.7733, 0.4432], ["O", "4a", 0.0439, 0.272, 0.3513], ["O", "4a", 0.0456, 0.6355, 0.9443], ["O", "4a", 0.0838, 0.0019, 0.6232], ["O", "4a", 0.0934, 0.8384, 0.2831], ["O", "4a", 0.1474, 0.4211, 0.1913], ["O", "4a", 0.1513, 0.6472, 0.5229], ["O", "4a", 0.1512, 0.9095, 0.8408], ["O", "4a", 0.2173, 0.9701, 0.1439], ["O", "4a", 0.2209, 0.4709, 0.9143], ["O", "4a", 0.2483, 0.5064, 0.2803]], "relaxed_in": "r²SCAN", "starting_structure": "a measured one from the Crystallography Open Database"}, "values": {"magnetic_order": "ferromagnetic", "kind_of_order_is_decided_in_this_method": false, "net_moment_μB_per_formula_unit": 7.0, "magnetisation_T": 0.44, "site_moments_μB": {"Gd": 6.88}, "list_of_orders": [{"order": "parallel spins", "energy_meV_per_magnetic_atom": 0}, {"order": "spins opposed in none of the Gd–Gd pairs at 4.34 Å, half at 5.47 Å, all at 6.70 Å and half at 9.60 Å", "energy_meV_per_magnetic_atom": 0.0}, {"order": "spins opposed in none of the Gd–Gd pairs at 4.34 Å, none at 5.47 Å, none at 6.70 Å and all at 9.60 Å", "energy_meV_per_magnetic_atom": 0.0}, {"order": "spins opposed in none of the Gd–Gd pairs at 4.34 Å, half at 5.47 Å, none at 6.70 Å and half at 9.60 Å", "energy_meV_per_magnetic_atom": 0.0}, {"order": "spins opposed in all of the Gd–Gd pairs at 4.34 Å, all at 5.47 Å, none at 6.70 Å and half at 9.60 Å", "energy_meV_per_magnetic_atom": 0.1}]}, "ground_state": {"method": "r²SCAN", "program": "dft", "energy_above_hull_meV_per_atom": 0}, "notes_on_the_results": {"notes": ["By their coarse meshes of k-points, the list's energies can be several meV off.", "The lowest orders that were compared lie within 1 meV per magnetic atom of each other, so in this method the crystal would order only below about 10 K, if at all, unless other pairs of spins couple more strongly.", "The magnetic order is undecided, since the lowest states are too close to rank with confidence. One of them has opposed spins and no net moment, and the values are for another.", "This is the lowest state found from ten collinear starts. The list's distances and energies, per Gd, are from rougher runs with fewer k-points, on the structure relaxed from parallel spins. With the full k-points, and relaxed only where that promised a gain, the best other state lies within 0.1 meV per Gd of it. The list leaves out further states, from 0.0 up."]}}